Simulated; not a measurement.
{"formula": "PaTcO5", "space_group": "C2/c", "property": "band gap", "method": {"name": "HSE06, without phonons or spin–orbit coupling", "program": "dft", "known_error": "In our one test on a magnet of a 4d or 5d metal HSE06's gap was about 2 eV wider than the measured one, and in 44 magnetic insulators of 3d metals it missed by 0.7 eV on average."}, "notes": ["The least direct gap is taken within one spin.", "Spin–orbit coupling, which is left out, may narrow this gap, as it does those of UO₃'s forms by 0.4 to 1.0 eV (Wei et al., 2025).", "Without it, HSE06's gaps for four of those are 0.3 to 1.3 eV wider than the measured ones.", "HSE06's band edges were sought on its k-mesh, at points where the ground state's bands lie at or near their edges, and where its own levels pointed to a narrower gap. So a place that symmetry doesn't fix is usually taken from those bands, and is only rough.", "HSE06 with spin–orbit coupling isn't set up here for magnets.", "Coordinates of k are in the reciprocal axes of the conventional cell.", "The remaining notes are on the crystal's structure and ground state.", "Few compounds of Pa have been made, so a missing competing phase is likelier than usual.", "Without a U, r²SCAN can turn an insulating oxide or halide with moments into a metal.", "r²SCAN can give a metal moments that are too large, or that the real one lacks, and can choose the wrong order."], "caution": "Some of these results are doubtful; see the notes after them.", "values": {"band_gap_eV": 0.54, "gap_type": "indirect", "valence_top_at": "zone-boundary point k = (1, 0, 0)", "conduction_bottom_at": "near k = (0.4, 0, 0.27)", "least_direct_gap_eV": 0.71, "least_direct_gap_at": "near k = (0.58, 0, 0.13)", "band_gap_with_spin_orbit_eV": null}, "structure": {"cell": {"a": 8.758, "b": 6.445, "c": 7.49, "beta": 115.13}, "sites": [["Pa", "4e", 0, 0.4561, 0.25], ["Tc", "4a", 0, 0, 0], ["O", "4e", 0, 0.0831, 0.25], ["O", "8f", 0.0123, 0.2995, 0.9676], ["O", "8f", 0.2407, 0.023, 0.6239]], "relaxed_in": "r²SCAN", "starting_structure": "a calculated one from the Alexandria database"}, "ground_state": {"method": "r²SCAN", "program": "dft", "energy_above_hull_meV_per_atom": 46, "band_gap_eV": 0.0, "band_gap_with_spin_orbit_eV": 0.0, "magnetic_order": "ferromagnetic"}, "notes_on_the_results": {"notes": ["Both edges belong to the majority spin.", "HSE06 can hold up moments and open a false gap in a compound of a 4d or 5d metal that is really a metal, as many ruthenates and molybdates are.", "The structure was relaxed as a metal's, since r²SCAN leaves it no gap."]}, "run_times": {"this_property": ["HSE06 single point with band energies, 4 runs (14 atoms, 75 k-points, spin-polarised): from 13 min (bands at 16 k-points) to 15 min (bands at 10 k-points) on 16 vCPUs (Intel Xeon), summing to 57 min.", "PBEsol+U single point, 6 runs (14 atoms, 16 k-points, spin-polarised): 15 to 21 s each on 4 vCPUs (Intel Xeon), summing to 1.7 min.", "PBEsol+U search for the lowest filling of the orbitals (14 atoms, 16 k-points, spin-polarised, light settings): 3.9 min on 4 vCPUs (Intel Xeon).", "Together these used 15 vCPU-hours."]}}